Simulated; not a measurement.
{"formula": "BaCaAu3", "space_group": "Cmcm", "property": "electric field gradients and quadrupole couplings", "method": {"name": "r²SCAN", "program": "dft", "known_error": "These runs use's own PAW data, which differ from the ground state's."}, "notes": ["The gradients are for atoms at rest. Vzz is the tensor's principal value of largest size. A coupling is the size of eQVzz/h, for the isotope's tabulated quadrupole moment Q (Stone, IAEA, INDC(NDS)-0833, 2021). A site's number counts its element's sites in the structure's order.", "Spin–orbit coupling is left out, which can move the gradients at and beside Au. In our tests it moved some heavy elements' by next to nothing, and Bi's in Bi₂Se₃ by over half."], "caution": "Some of these results are doubtful; see the notes after them.", "structure": {"cell": {"a": 4.114, "b": 28.327, "c": 4.659}, "sites": [["Ba", "4c", 0, 0.0754, 0.25], ["Ca", "4c", 0, 0.793, 0.25], ["Au", "4c", 0, 0.3727, 0.25], ["Au", "4c", 0, 0.4725, 0.25], ["Au", "4c", 0, 0.6859, 0.25]], "relaxed_in": "r²SCAN", "starting_structure": "a calculated one from the Alexandria database"}, "values": {"sites": {"Ba": {"Vzz_1e21_V_per_m2": -1.76, "asymmetry": 0.59, "isotope": "137Ba", "quadrupole_coupling_size_MHz": 10.0, "highest_NQR_line_MHz": 5.3}, "Ca": {"Vzz_1e21_V_per_m2": 0.78, "asymmetry": 0.17, "isotope": "43Ca", "quadrupole_coupling_size_MHz": 0.769, "highest_NQR_line_MHz": 0.164}, "Au1": {"Vzz_1e21_V_per_m2": 25.4, "asymmetry": 0.53, "Vzz_axis": "along a", "isotope": "197Au", "quadrupole_coupling_size_MHz": 336, "highest_NQR_line_MHz": 176}, "Au2": {"Vzz_1e21_V_per_m2": 29.3, "asymmetry": 0.28, "Vzz_axis": "along a", "isotope": "197Au", "quadrupole_coupling_size_MHz": 387, "highest_NQR_line_MHz": 196}, "Au3": {"Vzz_1e21_V_per_m2": 14.9, "asymmetry": 0.58, "Vzz_axis": "along a", "isotope": "197Au", "quadrupole_coupling_size_MHz": 197, "highest_NQR_line_MHz": 104}}}, "ground_state": {"method": "r²SCAN", "program": "dft", "energy_above_hull_meV_per_atom": 11, "magnetic_order": "none"}, "notes_on_the_results": {"notes": ["By Löwdin's projections in the DFT code, Au1's d orbitals hold 9.73 electrons, and dxy + dx²−y² − (dxz + dyz)/2 − dz² is 0.00, with z along the axis of Vzz; Au2's d orbitals hold 9.74 electrons, and dxy + dx²−y² − (dxz + dyz)/2 − dz² is −0.01, with z along the axis of Vzz; Au3's d orbitals hold 9.74 electrons, and dxy + dx²−y² − (dxz + dyz)/2 − dz² is −0.02, with z along the axis of Vzz. These counts move charge from anions to cations, so they compare only between sites with like neighbours, and to about 0.03 electron. A positive imbalance makes Vzz more positive, but uneven p orbitals, which aren't counted, often outweigh it.", "The gradient at Au1, Au2 and Au3 is less sure than the known error says. Those of linear gold(I) were 11 to 38% too small, and those of square-planar gold(III) up to 1.9 mm/s off, most of all where the measured one is near zero.", "At Ba and Ca, a coarser mesh of k-points may change the gradient by up to a quarter, or by 0.04 × 10²¹ V/m² where it is small."]}, "run_times": {"this_property": ["r²SCAN single point with electric field gradients (10 atoms, 1,440 k-points): 3.1 min on 4 vCPUs (Intel Xeon).", "r²SCAN single point with electric field gradients on a coarser k-mesh as a check (10 atoms, 800 k-points): 59 s on 4 vCPUs (Intel Xeon).", "r²SCAN single point (10 atoms, 432 k-points): 17 s on 16 vCPUs (AMD EPYC).", "Together these used 21 vCPU-minutes."]}}